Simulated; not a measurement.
{"formula": "K3Mo4O13F·3H2O", "space_group": "P-1", "property": "orbital make-up of the electronic states", "method": {"name": "r²SCAN, with Löwdin's projections of the states", "program": "our DFT code", "known_error": "In our tests on 61 crystals, our DFT code and VASP agreed within 0.05 eV on a centre and 1 point on a share nine times in ten, but another choice of orbitals often changes a share by 10 to 60% of itself, and typically moves a centre by 0.1 eV, or by 0.3 for an early metal's d and 0.7 for a metal's p."}, "notes": ["Our DFT code projects the states on free atoms' orbitals, made orthogonal by Löwdin's method, and our own script averages over energy, so counts and shares are approximate.", "A shell's centre is the mean energy of the middle 80% of its filled states, over all its element's atoms, and its marks are the means around their 10% and 90% points. Its count includes its share of the bonds, so a formally empty shell has one too.", "What a shell has below the lowest energy that is counted, as in the 2s bands of N, O and F, is left out, so its count can be short.", "Energies are from the valence-band top, and states are counted down to −12 eV, or −17 for K 3p. A shell may have gaps between its marks, so its centre is a mean and needn't be a level. Weight in a distant band can pull a mark far out, and the centre too.", "The shares of the highest filled and the lowest empty state are means over any states that are degenerate with them. Those within 0.3 eV can differ, since a flatter band nearby can outweigh that state.", "The rest of the states lies in shells that aren't named, such as most elements' outer s, or in no orbital, as between the atoms. Most metals' empty p shells aren't projected on, so their neighbours' counts and shares take in part of that weight.", "The remaining notes are on the crystal's structure and ground state.", "In a wide-gap oxide of Ti, V, Nb, Ta, Mo or W, the gap in r²SCAN is typically 0 to 15% below the measured edge of absorption, by our tests."], "caution": "The crystal's structure or ground state is in some doubt; see the notes after the results.", "values": {"filled_shells": {"K 3p": {"electrons_per_atom": 6.0, "centre_eV": -10.42, "lower_mark_eV": -10.5, "upper_mark_eV": -10.3}, "Mo 4d": {"electrons_per_atom": 3.4, "centre_eV": -3.58, "lower_mark_eV": -5.0, "upper_mark_eV": -2.1}, "O 2p": {"electrons_per_atom": 4.8, "centre_eV": -1.97, "lower_mark_eV": -4.9, "upper_mark_eV": -0.3}, "H 1s": {"electrons_per_atom": 0.3, "centre_eV": -6.01, "lower_mark_eV": -6.6, "upper_mark_eV": -3.1}, "F 2p": {"electrons_per_atom": 5.6, "centre_eV": -2.96, "lower_mark_eV": -4.7, "upper_mark_eV": -1.5}}, "shares_within_0.3_eV_of_the_valence_band_top_percent": {"O 2p": 97, "F 2p": 1, "Mo 4d": 1, "the rest": 2}, "shares_within_0.3_eV_of_the_conduction_band_bottom_percent": {"Mo 4d": 64, "O 2p": 29, "F 2p": 3, "the rest": 4}, "shares_of_the_highest_filled_state_percent": {"O 2p": 97, "F 2p": 1, "Mo 4d": 1, "the rest": 1}, "shares_of_the_lowest_empty_state_percent": {"Mo 4d": 64, "O 2p": 29, "F 2p": 4, "the rest": 4}}, "structure": {"cell": {"a": 8.01, "b": 10.528, "c": 10.369, "alpha": 107.65, "beta": 95.2, "gamma": 106.47}, "sites": [["K", "2i", 0.0849, 0.484, 0.325], ["K", "2i", 0.1764, 0.8693, 0.0498], ["K", "2i", 0.3187, 0.8736, 0.6329], ["Mo", "2i", 0.159, 0.2436, 0.6562], ["Mo", "2i", 0.2732, 0.4767, 0.986], ["Mo", "2i", 0.3984, 0.2084, -0.015], ["Mo", "2i", 0.4153, 0.5654, 0.7066], ["O", "2i", -0.03, 0.7387, 0.4759], ["O", "2i", -0.0156, 0.187, 0.2333], ["O", "2i", 0.0892, 0.4052, 0.0444], ["O", "2i", 0.1955, 0.0865, 0.5877], ["O", "2i", 0.1932, 0.4614, 0.8046], ["O", "2i", 0.2114, 0.1366, 0.0438], ["O", "2i", 0.257, 0.5763, 0.5903], ["O", "2i", 0.2953, 0.2766, 0.8608], ["O", "2i", 0.3182, 0.0904, 0.326], ["O", "2i", 0.3369, 0.6599, 0.0711], ["O", "2i", 0.3796, 0.3651, 0.6427], ["O", "2i", 0.3847, 0.3799, 0.3421], ["O", "2i", 0.3468, 0.7431, 0.3694], ["O", "2i", 0.4281, 0.7357, 0.8494], ["O", "2i", 0.4478, 0.0672, 0.8829], ["O", "2i", 0.453, 0.4388, 0.0937], ["H", "2i", 0.0288, 0.1988, 0.3279], ["H", "2i", 0.078, 0.1695, 0.1839], ["H", "2i", 0.3221, 0.7482, 0.2785], ["H", "2i", 0.2615, 0.0665, 0.398], ["H", "2i", 0.3299, 0.1889, 0.3437], ["H", "2i", 0.4489, 0.7097, 0.367], ["F", "2i", 0.0385, 0.8079, 0.256]], "relaxed_in": "r²SCAN", "starting_structure": "a calculated one from the Materials Project"}, "ground_state": {"method": "r²SCAN", "program": "our DFT code", "energy_above_hull_meV_per_atom": 3, "magnetic_order": "none"}, "notes_on_the_results": {"notes": ["The highest energy at which K 3p holds most of the states is −10.25 eV, and the next band begins 3.65 eV above that.", "The remaining notes are on the crystal's structure and ground state.", "The crystal's relaxation moved far from the starting structure."]}, "run_times": {"this_property": ["Our DFT code, r²SCAN single point with density of states (60 atoms, 36 k-points, 288-point k-mesh for the density of states): 16 min on 16 vCPUs (AMD EPYC)."]}}